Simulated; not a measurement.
{"material": "amorphous SiO₂/largely crystalline HfO₂ with an oxide layer of 75% Li and 25% Dy", "family": "dipole layers between amorphous silica and largely crystalline hafnia", "design": {"dopant": "Li", "codopant": "Dy", "share": 25}, "added_cations_1e14_per_cm2": {"Dy": 1.81, "Li": 5.44}, "method": "Learned potentials made this structure. NEP89 quenched the two films, and PET-MAD relaxed them, and then, with every mass set to 25 u, melted the middle of the stack at 5000 K, held it at 3200 K for 4.5 ps, cooled it to 1400 K in 9 ps and then to 100 K, and relaxed it. r²SCAN in our DFT code at 500 eV (PAW, Γ point, dipole correction) then relaxed it for up to 12 steps, towards 0.12 eV/Å. Atoms tagged 0 stayed where the potentials put them, and those tagged 2 moved as one body. The undoped stacks' and crystalline oxides' values were calculated beforehand in our DFT code, with the same PAW files. A threshold shift is the vacuum step of a blank, which is the same stack with a layer of HfO₂, less this stack's. The learned potential is poor for open 4f shells, so it melted Y in place of Dy, and only the DFT relaxation tells the two apart. There Dy is trivalent, with its 4f electrons held in the core, so their levels are left out of the gap.", "check_against_measurements": "This method missed its check: for six elements, differences between mean shifts were 0.32 V off, where 0.25 was allowed and predicting no change gives 0.44. That supports a large change's direction, and not its size. The other quantities are unchecked. Measured with Dy alone, in other stacks: about −0.25 V from a 1 nm cap, of which an unknown share reached the interface (Van Elshocht et al., Journal of Vacuum Science and Technology B 27, 209, 2009). No measured shift was compared for Li.", "limits": "There is no silicon channel, gate metal or fixed charge, and the layer was put at the interface by hand. The potentials have no explicit long-range electrostatics. PET-MAD's energies favour large dipoles more than r²SCAN's do, so it probably exaggerates differences between layers. The slab's free faces can set its gap. The melt's height is fixed by an assumed volume for each oxide, which the added thickness mostly repeats.", "note": "This is one small glass. Its step scatters from glass to glass by 0.6 to 1.2 V, depending on the layer, so only the mean of many is a prediction. A state's shares are as our DFT code divides it among the atoms, and another division would give other shares.", "caution": "Some of these results are doubtful; see the notes after them.", "zero_of_the_shifts": "The blank only adds HfO₂ to HfO₂, which should shift nothing, yet its vacuum step lies 0.26 ± 0.05 V from that of the stack with no layer, for an unknown cause. So the zero of these shifts is unsure by about that much, and those from the blank were mostly more negative than the measured ones.", "threshold_shift_of_all_cells_V": {"mean": -0.707, "standard_error": 0.075, "cells": 128, "mean_from_the_stack_with_no_layer": -0.443}, "r2SCAN": {"vacuum_step_hafnia_less_silica_eV": -2.092, "slab_gap_eV": 2.522, "highest_filled_state_shares": {"O": 0.94, "Si": 0.04, "Hf": 0.0, "Li": 0.02, "Dy": 0.0}, "lowest_empty_state_shares": {"O": 0.4, "Si": 0.0, "Hf": 0.6, "Li": 0.0, "Dy": 0.0}, "threshold_shift_V": 0.572, "largest_force_left_eV_per_angstrom": 0.115, "dopants": {"Dy": {"effective_coordination_number": 5.29, "oxygen_bond_angstrom": 2.257, "share_of_its_oxygens_on_Si": 0.82, "share_of_its_oxygens_on_Hf": 0.36}, "Li": {"effective_coordination_number": 2.91, "oxygen_bond_angstrom": 1.966, "share_of_its_oxygens_on_Si": 0.92, "share_of_its_oxygens_on_Hf": 0.15}}, "Si_O_Si_bridges": 41, "oxygens_on_one_Si": 14, "O_O_bonds": 0}, "structure_from_the_learned_potentials": {"cell_angstrom": [10.5, 10.5, 28.0], "elements": "O Si O Si O O O Si O O Si Si O O Si Si O Si O Si O O O O O O Si O O Si Si O Si O O O O O O O O O Si O Si Si Si Si O O O O O O O O Si Si O O O O Si Si O O Si O O O O Si O O Hf O Hf O O O O O O O Hf Hf O Hf O O O O O O O O O O O Hf O Hf O O O Hf Hf O Hf O Hf O O O O Hf O O O O O Hf Hf Hf O Hf O Hf O O O O O Hf Hf O Hf Hf Hf O Hf O Hf O O Li O Li Dy O O O Li Li O Dy Li Li", "tags": "10011010111001110001011000111001110010000001100101111000100010110011111012112111111111122212211122222221211122212221212122211111222121122221112211111111111111", "positions_angstrom": [[9.35, 2.036, 11.424], [8.084, 5.656, 6.664], [2.458, 1.23, 7.86], [3.181, 2.61, 15.384], [3.933, 5.84, 9.911], [4.621, 7.228, 5.569], [2.512, 3.314, 9.886], [8.967, 0.831, 7.248], [1.73, 7.302, 10.865], [6.837, 8.684, 11.204], [3.361, 4.512, 10.68], [7.81, 8.662, 6.865], [7.625, 8.585, 8.498], [8.336, 6.854, 10.476], [2.009, 6.592, 12.314], [7.952, 8.394, 10.055], [8.011, 5.58, 8.292], [2.859, 3.557, 5.831], [8.404, 7.239, 6.337], [8.396, 0.123, 14.183], [5.014, 1.647, 7.307], [5.779, 7.449, 13.245], [1.135, 1.861, 12.944], [6.356, 9.006, 6.233], [0.539, 3.223, 8.028], [4.599, 8.04, 8.032], [5.816, 2.725, 11.216], [9.272, 4.462, 10.378], [7.161, 9.731, 13.52], [5.016, 5.669, 5.983], [3.93, 6.607, 8.458], [6.039, 2.37, 9.667], [1.254, 7.392, 9.308], [2.407, 5.045, 11.903], [9.648, 1.973, 6.3], [4.716, 5.544, 7.561], [0.698, 0.332, 10.899], [10.43, 6.488, 9.016], [6.643, 5.344, 5.899], [5.637, 10.237, 8.822], [2.336, 6.854, 8.216], [2.965, 3.714, 7.442], [6.07, 1.26, 8.454], [7.178, 3.441, 11.807], [4.404, 8.3, 13.599], [10.417, 3.417, 6.51], [4.815, 8.59, 6.503], [7.107, 8.241, 12.797], [9.85, 0.458, 8.543], [9.222, 9.298, 10.449], [9.717, 0.09, 13.2], [5.365, 1.503, 12.141], [8.468, 7.531, 13.244], [3.967, 4.629, 5.236], [7.546, 1.38, 7.806], [0.984, 8.976, 9.108], [10.494, 1.13, 12.134], [3.644, 0.997, 6.718], [3.87, 9.921, 6.288], [9.304, 4.615, 6.279], [0.652, 6.592, 13.176], [1.226, 3.705, 5.527], [9.049, 5.788, 9.494], [8.809, 3.542, 11.639], [8.76, 9.914, 6.46], [3.258, 1.998, 5.471], [10.447, 10.043, 9.702], [4.364, 9.64, 12.708], [4.621, 3.814, 11.373], [9.315, 4.16, 13.027], [1.852, 3.543, 15.256], [2.073, 2.758, 8.395], [10.134, 2.439, 17.125], [3.209, 9.106, 20.942], [8.484, 3.767, 17.557], [8.457, 7.766, 19.038], [1.457, 7.992, 21.228], [1.408, 7.726, 19.028], [1.22, 10.434, 18.434], [6.57, 10.173, 16.969], [7.641, 1.496, 14.431], [8.496, 5.216, 18.956], [4.883, 2.429, 18.962], [1.285, 9.211, 15.281], [3.197, 0.986, 18.611], [3.236, 6.21, 18.655], [8.578, 10.49, 18.523], [10.208, 0.078, 22.33], [8.456, 4.176, 22.757], [4.955, 4.176, 22.764], [3.22, 7.504, 17.109], [8.459, 1.37, 22.706], [1.459, 9.43, 22.754], [4.957, 10.409, 18.858], [3.256, 4.679, 17.29], [5.064, 5.197, 18.89], [10.206, 9.106, 20.941], [8.456, 9.428, 22.756], [4.956, 6.619, 22.707], [3.208, 5.326, 22.333], [10.204, 1.329, 20.746], [3.209, 0.075, 22.333], [1.454, 6.62, 22.699], [8.474, 2.488, 19.154], [1.453, 1.372, 22.703], [10.215, 1.218, 18.697], [10.213, 6.412, 18.585], [10.138, 4.977, 16.997], [6.707, 0.076, 22.333], [3.21, 3.856, 20.942], [8.455, 2.74, 21.231], [10.12, 7.82, 16.956], [6.703, 3.857, 20.943], [3.209, 1.329, 20.751], [4.958, 9.427, 22.76], [1.369, 3.772, 17.334], [6.702, 6.58, 20.751], [4.676, 8.874, 15.122], [6.704, 9.108, 20.941], [1.466, 2.474, 19.074], [10.207, 6.578, 20.746], [8.456, 7.991, 21.23], [6.706, 5.325, 22.335], [1.679, 8.842, 17.189], [2.93, 2.156, 16.981], [8.247, 8.941, 17.273], [4.986, 7.713, 19.034], [4.936, 8.887, 17.262], [1.46, 4.178, 22.756], [3.208, 6.579, 20.749], [4.96, 1.37, 22.709], [6.83, 2.444, 17.201], [8.458, 6.617, 22.7], [5.148, 3.764, 17.367], [6.728, 6.342, 18.635], [10.208, 3.854, 20.941], [4.957, 7.989, 21.232], [1.459, 2.74, 21.229], [10.208, 5.326, 22.33], [6.723, 7.64, 17.055], [6.662, 1.026, 18.584], [3.28, 1.336, 14.409], [4.956, 2.739, 21.233], [6.706, 1.331, 20.749], [1.38, 5.22, 18.821], [5.263, 9.922, 10.665], [3.159, 7.308, 13.221], [1.675, 0.34, 14.378], [10.228, 7.964, 14.599], [8.888, 9.684, 15.439], [6.825, 4.925, 17.041], [3.281, 10.078, 17.124], [9.401, 6.048, 12.517], [0.731, 3.645, 13.644], [4.694, 3.211, 15.424], [5.373, 0.596, 14.101], [7.73, 3.257, 13.861], [3.003, 1.632, 12.485]]}, "structure_after_r2SCAN": {"cell_angstrom": [10.5, 10.5, 28.0], "elements": "O Si O Si O O O Si O O Si Si O O Si Si O Si O Si O O O O O O Si O O Si Si O Si O O O O O O O O O Si O Si Si Si Si O O O O O O O O Si Si O O O O Si Si O O Si O O O O Si O O Hf O Hf O O O O O O O Hf Hf O Hf O O O O O O O O O O O Hf O Hf O O O Hf Hf O Hf O Hf O O O O Hf O O O O O Hf Hf Hf O Hf O Hf O O O O O Hf Hf O Hf Hf Hf O Hf O Hf O O Li O Li Dy O O O Li Li O Dy Li Li", "tags": "10011010111001110001011000111001110010000001100101111000100010110011111012112111111111122212211122222221211122212221212122211111222121122221112211111111111111", "positions_angstrom": [[9.207, 2.072, 11.301], [8.084, 5.656, 6.664], [2.458, 1.23, 7.86], [3.119, 3.007, 15.056], [3.918, 5.832, 9.911], [4.621, 7.228, 5.569], [2.471, 3.309, 9.9], [8.967, 0.831, 7.248], [1.726, 7.324, 10.84], [6.776, 8.687, 11.146], [3.298, 4.535, 10.683], [7.81, 8.662, 6.865], [7.625, 8.585, 8.498], [8.324, 6.864, 10.482], [1.905, 6.615, 12.292], [7.934, 8.4, 10.05], [8.011, 5.58, 8.292], [2.859, 3.557, 5.831], [8.404, 7.239, 6.337], [8.204, 0.268, 13.954], [5.014, 1.647, 7.307], [5.62, 7.502, 13.172], [0.92, 1.961, 12.881], [6.356, 9.006, 6.233], [0.539, 3.223, 8.028], [4.599, 8.04, 8.032], [5.746, 2.755, 11.099], [9.261, 4.482, 10.36], [6.99, 9.777, 13.426], [5.016, 5.669, 5.983], [3.93, 6.607, 8.458], [6.003, 2.483, 9.549], [1.25, 7.395, 9.292], [2.324, 5.069, 11.891], [9.648, 1.973, 6.3], [4.716, 5.544, 7.561], [0.664, 0.388, 10.856], [10.43, 6.488, 9.016], [6.643, 5.344, 5.899], [5.637, 10.237, 8.822], [2.336, 6.854, 8.216], [2.965, 3.714, 7.442], [6.07, 1.26, 8.454], [7.062, 3.528, 11.711], [4.256, 8.39, 13.456], [10.417, 3.417, 6.51], [4.815, 8.59, 6.503], [6.965, 8.275, 12.742], [9.85, 0.458, 8.543], [9.221, 9.284, 10.448], [9.52, 0.109, 12.981], [5.345, 1.437, 11.891], [8.322, 7.588, 13.218], [3.967, 4.629, 5.236], [7.546, 1.38, 7.806], [0.984, 8.976, 9.108], [10.35, 1.184, 12.018], [3.644, 0.997, 6.718], [3.87, 9.921, 6.288], [9.304, 4.615, 6.279], [0.516, 6.671, 13.097], [1.226, 3.705, 5.527], [9.042, 5.811, 9.49], [8.696, 3.577, 11.581], [8.76, 9.914, 6.46], [3.258, 1.998, 5.471], [10.436, 10.034, 9.686], [4.215, 9.671, 12.49], [4.518, 3.784, 11.397], [9.148, 4.191, 12.987], [1.752, 3.886, 14.953], [2.073, 2.758, 8.395], [10.016, 2.8, 16.792], [3.082, 9.481, 20.626], [8.368, 4.148, 17.226], [8.336, 8.124, 18.751], [1.33, 8.367, 20.912], [1.283, 8.094, 18.741], [1.088, 10.823, 18.117], [6.431, 10.53, 16.676], [7.42, 1.631, 14.124], [8.38, 5.579, 18.638], [4.768, 2.806, 18.649], [1.194, 9.563, 15.005], [3.083, 1.369, 18.297], [3.101, 6.572, 18.355], [8.45, 10.875, 18.224], [10.08, 0.454, 22.014], [8.329, 4.551, 22.441], [4.828, 4.551, 22.448], [3.082, 7.876, 16.838], [8.332, 1.746, 22.39], [1.332, 9.805, 22.438], [4.836, 10.789, 18.578], [3.127, 5.068, 16.982], [4.937, 5.563, 18.582], [10.079, 9.481, 20.625], [8.329, 9.803, 22.44], [4.829, 6.994, 22.391], [3.081, 5.701, 22.017], [10.077, 1.704, 20.43], [3.082, 0.45, 22.017], [1.327, 6.995, 22.383], [8.352, 2.878, 18.828], [1.326, 1.747, 22.387], [10.086, 1.601, 18.375], [10.099, 6.771, 18.279], [10.029, 5.345, 16.688], [6.58, 0.452, 22.017], [3.082, 4.231, 20.626], [8.328, 3.116, 20.915], [10.021, 8.167, 16.68], [6.576, 4.232, 20.627], [3.082, 1.704, 20.435], [4.83, 9.802, 22.444], [1.257, 4.143, 17.01], [6.574, 6.955, 20.435], [4.537, 9.11, 14.913], [6.577, 9.483, 20.625], [1.347, 2.85, 18.745], [10.08, 6.954, 20.43], [8.328, 8.367, 20.914], [6.578, 5.7, 22.019], [1.552, 9.219, 16.908], [2.892, 2.545, 16.661], [8.112, 9.295, 17.022], [4.851, 8.074, 18.756], [4.805, 9.237, 17.018], [1.333, 4.553, 22.44], [3.081, 6.954, 20.433], [4.833, 1.745, 22.393], [6.706, 2.814, 16.866], [8.331, 6.992, 22.384], [5.022, 4.148, 17.046], [6.607, 6.688, 18.333], [10.081, 4.229, 20.625], [4.83, 8.364, 20.916], [1.332, 3.116, 20.913], [10.081, 5.701, 22.014], [6.587, 8.001, 16.788], [6.537, 1.409, 18.262], [3.231, 1.705, 14.116], [4.829, 3.114, 20.917], [6.578, 1.706, 20.433], [1.255, 5.58, 18.516], [5.204, 10.006, 10.657], [3.016, 7.361, 13.219], [1.595, 0.73, 14.249], [10.146, 8.273, 14.342], [8.791, 9.968, 15.246], [6.704, 5.298, 16.739], [3.166, 10.454, 16.834], [9.248, 6.092, 12.514], [0.524, 3.778, 13.488], [4.588, 3.687, 15.092], [5.198, 0.668, 13.881], [7.412, 3.444, 13.725], [2.795, 1.801, 12.196]]}, "notes_on_the_results": {"known_limit": "Where our DFT code holds a lanthanide's 4f shell in the core, it uses pslibrary's PAW files with an added f projector. That projector was set by agreement with VASP, so a repeat in VASP isn't wholly independent. "}, "run_times": ["melt and quench of 2 cells with the learned potential PET-MAD, 64 runs (158 atoms): 2,567 to 4,824 s each on 4 vCPUs (AMD EPYC, Intel Xeon).", "r²SCAN relaxation in our DFT code, 128 runs (158 atoms): 110 to 700 s each on 16 vCPUs (AMD EPYC, Intel Xeon).", "HSE06 single point in our DFT code, 4 runs (158 atoms): 462 to 659 s each on 16 vCPUs (AMD EPYC)."]}